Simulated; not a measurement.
{"formula": "ScZrAl2", "space_group": "Pmma", "property": "magnetic ground state among collinear orders", "method": {"name": "r²SCAN", "program": "dft", "known_error": "On metals with no moment on V to Ni or in an f shell in our tests, it told rightly whether a magnet has a net moment or is an antiferromagnet in 4 of 7, gave moments to 7 of 18 that have no magnetic order, and made weak magnets' moments several times too large. Its competing phases and elements may have used any of our builds. Put on one zero, their energies agreed within 0.13 meV per atom in nine of ten, but about one magnetic run in fifty ended in another state."}, "notes": ["The moments are spins alone, and a site's is that within a sphere whose radius is about 0.4 of its atom's shortest bond.", "The polarisation is averaged over about 0.1 eV."], "caution": "Some of these results are doubtful; see the notes after them.", "values": {"magnetic_order": "ferromagnetic", "kind_of_order_is_decided_in_this_method": false, "net_moment_μB_per_formula_unit": 0.26, "magnetisation_T": 0.038, "site_moments_μB": {"Sc": 0.21}, "spin_polarisation_at_fermi_level_percent": 11, "list_of_orders": [{"order": "parallel spins", "energy_meV_per_magnetic_atom": 0}, {"order": "spins opposed in none of the Sc–Sc pairs at 3.18 Å and all at 8.11 Å", "energy_meV_per_magnetic_atom": 1.6}, {"order": "spins opposed in half of the Sc–Sc pairs at 3.18 Å and all at 8.11 Å", "energy_meV_per_magnetic_atom": 4.4}, {"order": "spins opposed in half of the Sc–Sc pairs at 3.18 Å and none at 8.11 Å", "energy_meV_per_magnetic_atom": 4.6}]}, "structure": {"cell": {"a": 6.328, "b": 3.015, "c": 8.111}, "sites": [["Sc", "2e", 0.25, 0, 0.0198], ["Zr", "2e", 0.25, 0, 0.4792], ["Al", "4j", 0.0351, 0.5, 0.7491]], "relaxed_in": "r²SCAN", "starting_structure": "a calculated one from the Alexandria database"}, "ground_state": {"method": "r²SCAN", "program": "dft", "energy_above_hull_meV_per_atom": 36}, "notes_on_the_results": {"notes": ["By their coarse meshes of k-points, the list's energies can be several meV off.", "The magnetic order is undecided, since the lowest states are too close to rank with confidence. The values are for one of them. DFT often gives a metal weak moments that the real one lacks, so this one's may not be real.", "This is the lowest state found from 13 collinear starts. The list's distances and energies, per Sc, are from rougher runs with fewer k-points, on the structure relaxed from parallel spins. With the two compared states relaxed and with the full k-points, the best other state lies within 0.1 meV per Sc of it. The list leaves out further states, from +6.4 up."]}}